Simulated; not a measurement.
{"formula": "Mo5Si3", "space_group": "P6_3/mcm", "property": "relaxed structure and formation energy", "method": {"name": "r²SCAN", "program": "dft", "known_error": "On alloys and other crystals with few anions or none in our tests, it missed measured formation enthalpies by 0.05 eV per atom and volumes by 1.5% on average. Its competing phases and elements may have used one too. Put on one zero, their energies agreed within 0.13 meV per atom in nine of ten, but about one magnetic run in fifty ended in another state."}, "notes": ["A learned potential took the relaxation's first steps, and DFT finished it. No distortion of lower symmetry was looked for, except any that an order of spins or orbitals brings, so the crystal may be unstable against one.", "The hull is built from a list of measured and predicted phases of these elements, in the same method. Most of those were relaxed by a learned potential and then loosely by DFT, which in a few left the potential's cell as it was.", "In our tests the cohesive energies of 22 transition metals missed by 0.4 eV per atom on average, and a compound carries its elements' errors in proportion.", "The states at the Fermi level are averaged over about 0.1 eV.", "A label such as Mo1 counts that element's sites, in the structure's order.", "The formation energy is relative to bcc Mo and diamond Si.", "A real form can lie above another if it is made at high pressure or temperature. DFT can also misrank two forms, as r²SCAN puts rutile above anatase, and hcp Co above bcc."], "values": {"formation_energy_eV_per_atom": -0.298, "energy_above_hull_meV_per_atom": 101, "cohesive_energy_eV_per_atom": 5.57, "band_gap_eV": 0.0, "states_at_fermi_level_per_eV_per_atom": 0.83, "unenhanced_sommerfeld_coefficient_mJ_per_K2_per_mol_of_atoms": 1.97, "density_g_per_cm3": 8.13, "volume_Å3_per_atom": 14.4, "magnetic_order": "none", "dimensions_of_bonding": 3, "is_polar": false, "nearest_neighbours_Å": {"Mo–Si": 2.5, "Mo–Mo": 2.52}, "neighbours": {"Mo1": "8 Mo (2 at 2.52 and 6 at 3.09 Å) and 6 Si at 2.56 Å", "Mo2": "5 Si (2 at 2.50, 1 at 2.66 and 2 at 2.75 Å) and 10 Mo (2 at 3.03, 4 at 3.06 and 4 at 3.09 Å)", "Si": "9 Mo at 2.50 to 2.75 Å and 2 Si at 2.95 Å"}, "lowest_mixture_of_other_formulas": [{"formula": "Mo3Si", "space_group": "Pm-3n", "share_of_atoms": 0.7, "formation_energy_eV_per_atom": -0.329, "structure_is_from": "the Materials Project"}, {"formula": "MoSi2", "space_group": "I4/mmm", "share_of_atoms": 0.3, "formation_energy_eV_per_atom": -0.471, "structure_is_from": "the Materials Project"}], "energy_above_that_mixture_meV_per_atom": 73}, "measured": ["Measured on Mo5Si3 (I4/mcm): band gap 0 eV (metallic, no gap).", "Measured: density 8.17 g/cm³ (hexagonal, stabilized by carbon).", "Measured on Mo5Si3 (I4/mcm): formation enthalpy -285 kJ/mol, or -0.369 eV/atom (298 K).", "Measured on Mo5Si3 (I4/mcm): formation enthalpy -285 kJ/mol (298 K).", "Measured on Si3Mo5 (I4/mcm): volume 14.17 Å³/atom (diffraction)."], "structure": {"cell": {"a": 7.268, "c": 5.035}, "sites": [["Mo", "4d", "1/3", "2/3", 0], ["Mo", "6g", 0.2405, 0, 0.25], ["Si", "6g", 0.6058, 0, 0.25]], "relaxed_in": "r²SCAN", "before_relaxation": {"source": "a calculated one from the Alexandria database", "space_group": "P6_3/mcm", "cell": {"a": 7.297, "c": 5.077}, "sites": [["Mo", "4d", "1/3", "2/3", 0], ["Mo", "6g", 0.2394, 0, 0.25], ["Si", "6g", 0.6056, 0, 0.25]]}}, "notes_on_the_results": {"notes": ["The crystal lies 101 meV per atom above another structure of this formula, a measured one (COD 1537674) in space group I4/mcm. That structure has a formation energy of −0.399 eV per atom and 14.2 Å³ per atom, and is listed with 16 atoms in its primitive cell. On its own mesh of k-points, that structure's gap is zero in r²SCAN.", "The relaxed crystal is itself among the listed phases, one from the Materials Project, and the Materials Project or the COD lists a sample in its space group.", "No lower state came from starting with parallel or opposed spins. The first, coarse run had moments, which died in the relaxation."]}, "run_times": {"relaxation_and_ground_state": ["The learned potential PET-MAD, first guess at the structure, which DFT may not use (16 atoms): 12 s on 4 vCPUs (AMD EPYC).", "r²SCAN single point, 9 runs (16 atoms): from 10 s (175 k-points, light settings) to 29 s (175 k-points, spin-polarised, light settings) on 4 vCPUs (AMD EPYC), summing to 2.9 min.", "r²SCAN single point, 9 runs (spin-polarised, light settings): from 10 s (16 atoms, 175 k-points) to 72 s (32 atoms, 126 k-points) on 16 vCPUs, summing to 3.9 min.", "r²SCAN relaxation, 2 runs (16 atoms, 200 k-points, spin-polarised, 4 steps): 19 to 22 s each on 16 vCPUs (AMD EPYC).", "r²SCAN single point with band energies (16 atoms, 288 k-points, bands at 104 k-points): 12 s on 16 vCPUs (AMD EPYC).", "Together these used 89 vCPU-minutes."]}}